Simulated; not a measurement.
{"formula": "BaCoZn2Ga", "space_group": "P4/mmm", "property": "plasma frequency and Fermi velocity", "method": {"name": "r²SCAN", "program": "The DFT code and BoltzTraP2 26.3.1", "known_error": "In our tests on 28 metals, its plasma frequencies missed the measured ones by 13% in the median and were mostly too high, most of all in the magnets Fe and FeSn, at 1.7 and 2.6 times the measured."}, "notes": ["BoltzTraP2 interpolated the bands from 12615 irreducible k-points. The sums over the Fermi surface are at 300 K, without spin–orbit coupling. The plasma frequency is Drude's, unscreened. All electrons are taken to have one mean free path λ, which isn't calculated. Correlations that make electrons heavier are left out.", "These are the figures of the magnetic order that is given, and can change much with that order.", "The remaining notes are on the crystal's structure and ground state.", "r²SCAN puts the magnetic metals Cr, Fe and Co too low in energy beside many of their compounds, so one that has been made can seem unstable, most of all where that element is among its competing phases."], "caution": "The crystal's structure or ground state is in some doubt; see the notes after the results.", "values": {"plasma_frequency_eV": 1.8, "rms_fermi_velocity_1e5_m_per_s": 3.15, "resistivity_times_mean_free_path_1e-16_ohm_m2": 58.3, "lowest_plasma_frequency_eV": 1.72, "highest_plasma_frequency_eV": 1.94, "resistivity_times_mean_free_path_along_best_axis_1e-16_ohm_m2": 49.2, "resistivity_times_mean_free_path_along_worst_axis_1e-16_ohm_m2": 64.2}, "structure": {"cell": {"a": 4.771, "c": 4.61}, "sites": [["Ba", "1a", 0, 0, 0], ["Co", "1d", 0.5, 0.5, 0.5], ["Zn", "2e", 0, 0.5, 0.5], ["Ga", "1c", 0.5, 0.5, 0]], "relaxed_in": "r²SCAN", "starting_structure": "a calculated one from the Alexandria database"}, "ground_state": {"method": "r²SCAN", "program": "dft", "energy_above_hull_meV_per_atom": 95, "magnetic_order": "antiferromagnetic"}, "notes_on_the_results": {"notes": ["The plasma frequency is 1.72 eV in the ab plane and 1.94 along c, with a root mean square of 1.80. On their own k-mesh, these sums have 0.26 states per eV and atom at the Fermi level.", "The resistivity times λ is 64.2 × 10⁻¹⁶ Ω m² in the ab plane and 49.2 along c, with a harmonic mean of 58.3.", "The remaining notes are on the crystal's structure and ground state.", "Only some starts reach its moments, and DFT often gives such a metal moments that the real one lacks, so this one's may not be real."]}, "run_times": {"this_property": ["r²SCAN single point with band energies, 30 runs (10 atoms, 432 k-points, spin-polarised): from 16 s (bands at 102 k-points) to 72 s (bands at 970 k-points) on 16 vCPUs, summing to 23 min.", "BoltzTraP2, band interpolation and Boltzmann transport, 5 runs (10 atoms, 8 bands): from 5 s (40 irreducible k-points) to 18 s (1,639 irreducible k-points) on 4 vCPUs (Intel Xeon), summing to 43 s.", "BoltzTraP2, band interpolation and Boltzmann transport, 2 runs (10 atoms, 8 bands): 89 s (4,531 irreducible k-points) and 18 min (12,615 irreducible k-points) on 32 vCPUs.", "Together these used 17 vCPU-hours."]}}